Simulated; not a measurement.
{"film": "amorphous In–Zn oxide (In:Zn = 1:3)", "defect": "one added H", "method": "Plane-wave PAW DFT in VASP 6.6.1, with the potentials In_d, Ga_d_GW, Zn, O and H, at 450 eV, in a periodic amorphous cell of about 72 metal atoms, made self-consistent at the one k-point (¼, ¼, ¼). Each run begins with a rough one in PBEsol, which in a charged cell gives a BRMIX warning, as it starts from neutral atoms. Every run is a single point at a structure that r²SCAN relaxed in our DFT code, in a cell that a learned potential had quenched. A defect's structure is a minimum from a search about one site. It needn't be the lowest there, nor its charge the stable one. The cell has one defect for about 100 O, and a uniform background cancels any charge. Its O are matched to the perfect film's by the least movement, which also names any vacant site, and a distance from the defect is from the nearest of that site and its H. r²SCAN and LAK are meta-GGAs, and HSE06 is a screened hybrid. A quadrupole coupling, as NMR sees it, is C_Q = eQV_zz/h, where V_zz is the largest principal value in size of the electric field gradient at the nucleus, with the atoms at rest and no spin. η is that tensor's asymmetry, from 0 to 1, and near 1 the sign of C_Q means little. Q is 2.85783 for ²H, −25.58 for ¹⁷O, 772 for ¹¹⁵In, 107 for ⁷¹Ga and 122 for ⁶⁷Zn, in mb (Pyykkö, Mol. Phys. 116, 1328, 2018), the last good to 8%. The cores are frozen, so their polarisation is left out. The atoms described are any H, any hydroxyl's O, the nearest metal to any H on metal and, where electrons are trapped, the nearby metal or pair of metals whose spheres gain most s electrons in r²SCAN. Beside an H, those must also match the metals that hold the electrons in our DFT code. If that leaves no O or no metal, the most changed one is added, which is that within 4 Å whose 1s level the defect moves most, up or down. In, Ga and Zn count as bonded to O within 2.65, 2.35 and 2.5 Å, and to H within 2.45, 2.2 and 2.25, and H to O within 1.3.", "film's_making": "The film is modelled by 7 cubic, periodic and stoichiometric cells of 153 atoms, with no surface and no hydrogen of their own. A learned potential cooled each from a melt, at 30 K/ps from 1,900 to 700 K, at no pressure. Most compositions were cooled more slowly, but those like this one then tend to crystallise. 3 more of this film's cells were dropped for beginning to crystallise. r²SCAN relaxed the cells to zero pressure, though a cube keeps a shear stress of about 1 GPa, and aged them: it put a vacancy (neutral, and +2) or a proton at each O, or a hydride beside each metal atom, relaxed, undid that and relaxed again, and kept any form that was over 0.04 eV lower with no O–O or metal–metal bond. A wider search can still find lower ones. A sputtered or ALD film isn't made so, and its structure may differ.", "known_errors": "Against PySCF's r²SCAN with all electrons in 11 small molecules, the gradients at In, Ga and Zn were on average 10 to 12% too small with the usual potentials, and 2 to 4% with semicore ones, which free the next s and p shells. With either they were about 4% too small at O, and 3% too large at H. In four cells of amorphous InGaZnO₄, semicore potentials raised In's by 10%, Ga's by 9% and Zn's by 4%. No value here is corrected for that. In five defects' cells with the usual potentials, a cutoff of 600 eV or four k-points moved an element's in r²SCAN by under 1% on average. No larger cell was tried, and no second code has repeated a film.", "lab_check": "Against seven measured couplings of Zn, Ga and O in crystalline oxides and hydroxides, r²SCAN's median miss was 20%, which misses our bar of 15%, LAK's 20% and HSE06's 18%. r²SCAN's were 20 to 26% too small at three Ga, 43% at the one Zn, and up to 17% too large at three O. With semicore potentials, which we tried afterwards, its median miss was 18%. We found none at In or H, or in a film.", "series": "Quadrupole couplings: added H atoms in amorphous In–Zn oxide (In:Zn = 1:3)", "cell": {"name": "cell 2, site 141", "atoms_with_no_defect": "In18 Zn54 O81", "side_Å": 12.27, "film's_density_g/cm³": 6.03}, "charge": "−1", "hydrogen_is": "H on metal", "atoms_within_4_Å_of_the_defect_or_described_below,_by_their_numbers_in_this_cell,_xyz_in_Å": "H 153: 0.00 0.00 0.00; Zn 56: 1.43 -0.21 -0.75; Zn 30: -0.28 -0.81 1.51; O 144: -0.97 -2.27 0.43; Zn 31: -0.87 1.18 -2.13; O 133: 0.80 2.17 1.18; O 137: 1.14 1.34 -1.93; Zn 32: -0.62 -2.04 -1.56; O 106: -1.25 2.30 -0.58; Zn 71: -1.20 2.09 1.40; O 92: 1.47 -0.82 2.32; O 141: 1.35 -2.06 -1.48; Zn 60: 0.75 2.75 -0.60; O 147: -1.45 0.45 2.50; O 91: -1.37 -0.61 -2.65; O 128: 3.23 0.22 -0.05; In 10: 2.58 0.92 1.84; O 134: -3.66 -0.34 -0.68; In 16: -3.07 -2.19 0.05", "about_this_form": ["This form came from a search for H on metal, which usually isn't the lowest at this charge: in r²SCAN a hydroxyl beside a metal–metal bond is often lower.", "The film doesn't go back once this defect is undone, so its changes include a lasting rearrangement."], "nuclei": [{"nucleus": "²H of atom 153", "is": "an H on metal", "neighbours_(and_how_many_O_each_metal_has)": "Zn at 1.63 Å (3 O), Zn at 1.73 Å (3 O); nearest O at 2.50 and 2.60 Å", "C_Q_MHz": {"r²SCAN": 0.057, "LAK": 0.058, "HSE06": 0.059}, "η": {"r²SCAN": 0.51, "LAK": 0.5, "HSE06": 0.52}}, {"nucleus": "¹⁷O of atom 128", "is": "the most changed O within 4 Å", "neighbours_(and_how_many_O_each_metal_has)": "Zn at 1.98 Å (3 O), Zn at 1.98 Å (4 O), Zn at 2.00 Å (4 O), In at 2.13 Å (6 O)", "from_the_defect_Å": 3.24, "in_the_perfect_film": "Zn at 1.96 Å (4 O), Zn at 1.99 Å (4 O), Zn at 2.02 Å (4 O), In at 2.14 Å (6 O)", "moved_from_there_Å": 0.15, "in_the_perfect_film_in_r²SCAN": {"C_Q_MHz": -1.35, "η": 0.81}, "C_Q_MHz": {"r²SCAN": -1.43, "LAK": -1.35, "HSE06": -1.53}, "η": {"r²SCAN": 0.75, "LAK": 0.79, "HSE06": 0.72}}, {"nucleus": "⁶⁷Zn of atom 56", "is": "the nearest metal to an H on metal", "neighbours": "O at 1.97, 1.98 and 1.99 Å; H at 1.63 Å; nearest metal Zn at 2.87 Å", "from_the_defect_Å": 1.63, "in_the_perfect_film": "O at 1.95, 1.95, 2.00 and 2.02 Å; nearest metal Zn at 2.90 Å", "moved_from_there_Å": 0.14, "in_the_perfect_film_in_r²SCAN": {"C_Q_MHz": -14.6, "η": 0.82}, "C_Q_MHz": {"r²SCAN": 15.9, "LAK": 16.3, "HSE06": 16.1}, "η": {"r²SCAN": 0.39, "LAK": 0.43, "HSE06": 0.43}}], "other_atoms_within_4_Å": {"columns": "the atom (and its neighbours), its distance from the defect in Å, C_Q in MHz in the perfect film in r²SCAN, the same here in r²SCAN, LAK and HSE06, and η here in r²SCAN", "rows": ["Zn 30 (3 O and 1 H, was 4 O) 1.73 20.7 20.2 20.1 20.1 0.72", "O 144 (InZn3) 2.50 -2.31 -2.67 -2.63 -2.74 0.43", "Zn 31 (4 O) 2.58 19.3 -21.8 -22.1 -22.6 0.89", "O 133 (InZn3, was InZn4) 2.60 2.41 2.06 2.02 2.08 0.45", "O 137 (InZn3) 2.61 -1.74 -1.85 1.75 -2.06 0.99", "Zn 32 (4 O) 2.64 13.8 16.1 16.4 16.4 0.75", "O 106 (InZn3) 2.68 2.42 2.59 2.44 2.71 0.86", "Zn 71 (4 O) 2.79 44.8 19.1 19.6 19.4 0.27", "O 92 (In2Zn) 2.87 4.67 5.40 5.06 5.65 0.28", "O 141 (InZn3) 2.88 1.53 1.33 1.23 1.40 0.83", "Zn 60 (4 O, was 5 O) 2.92 18.6 -24.0 -24.2 -25.1 0.92", "O 147 (InZn3) 2.93 -2.16 -1.67 -1.56 -1.80 0.35", "O 91 (Zn4) 3.04 -1.79 -1.90 -1.83 -1.92 0.39", "In 10 (6 O) 3.31 126 141 139 148 0.64", "O 134 (InZn3) 3.74 -4.43 -4.08 -3.85 -4.28 0.24", "In 16 (5 O) 3.77 -224 -236 -235 -253 0.40"]}, "run_times": ["r²SCAN ground state, with core levels and field gradients, in VASP, 2 runs (153 to 154 atoms): 330 to 488 s each on 16 vCPUs (Intel Xeon).", "LAK ground state, with core levels and field gradients, in VASP (154 atoms): 529 s on 16 vCPUs (AMD EPYC).", "HSE06 ground state, with core levels and field gradients, in VASP (154 atoms): 3,598 s on 16 vCPUs (AMD EPYC)."]}